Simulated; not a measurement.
{"formula": "LaP", "space_group": "P6_3/mmc", "property": "band gap", "method": {"name": "HSE06, without phonons or spin–orbit coupling", "program": "dft", "known_error": "In our tests HSE06 closed several narrow gaps, of up to 0.3 eV, and an optical one of 0.75 eV. A zero can also be false where the real crystal has a lower symmetry."}, "structure": {"cell": {"a": 4.159, "c": 7.28}, "sites": [["La", "2c", "1/3", "2/3", 0.25], ["P", "2a", 0, 0, 0]], "relaxed_in": "r²SCAN+rVV10", "starting_structure": "a calculated one from the Alexandria database"}, "values": {"band_gap_eV": 0.0}, "ground_state": {"method": "r²SCAN+rVV10", "program": "dft", "energy_above_hull_meV_per_atom": 111, "band_gap_eV": 0.0, "magnetic_order": "none"}, "notes_on_the_results": {"notes": ["The valence and conduction bands overlap, by at least 0.32 eV.", "The remaining notes are on the crystal's structure and ground state.", "The crystal lies 111 meV per atom above another structure of this formula, a measured one (COD 1538844) in space group Fm-3m."]}, "run_times": {"this_property": ["HSE06 single point with band energies (4 atoms, 196 k-points, bands at 2 k-points): 6 s on 16 vCPUs (AMD EPYC)."]}}